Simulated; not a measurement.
{"formula": "Zr5AlSn2", "space_group": "I4/mcm", "property": "a calculation that gave no result", "of": {"calculation": "the spins' linear response", "settings": {"transition": "Curie", "functional": "r2SCAN"}}, "method": {"name": "the spins' linear response, for the crystal as relaxed in r²SCAN", "program": "dft"}, "caution": "The crystal's structure or ground state is in some doubt; see the notes after the results.", "structure": {"cell": {"a": 11.233, "c": 5.537}, "sites": [["Zr", "4b", 0, 0.5, 0.25], ["Zr", "16k", 0.077, 0.2146, 0], ["Al", "4a", 0, 0, 0.25], ["Sn", "8h", 0.1637, 0.6637, 0]], "relaxed_in": "r²SCAN", "starting_structure": "a calculated one from the Materials Cloud three-dimensional crystals database, as copied in the data set Massive Atomic Diversity"}, "ground_state": {"method": "r²SCAN", "program": "dft", "energy_above_hull_meV_per_atom": 0, "magnetic_order": "ferromagnetic", "kind_of_order_is_decided_in_this_method": false}, "notes_on_the_results": {"notes": ["The calculation in r²SCAN gave no ordering temperature. The response couldn't be completed, as happens where a moment dies on the finer mesh or the state is unstable, so there are no values.", "The remaining notes are on the crystal's structure and ground state.", "The magnetic order is undecided, since the lowest states are too close to rank with confidence. DFT often gives a metal weak moments that the real one lacks, so this one's may not be real."]}, "run_times": {"this_calculation": ["r²SCAN single point (16 atoms, 45 k-points, spin-polarised, light settings): 25 s on 4 vCPUs (AMD EPYC).", "r²SCAN single point with exchange couplings, stopped by an error (16 atoms, 360 k-points, spin-polarised): 44 min on 16 vCPUs (AMD EPYC).", "Together these used 12 vCPU-hours."]}}